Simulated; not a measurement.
{"formula": "CsK2CdBr5", "space_group": "I4/mcm", "property": "electric field gradients and quadrupole couplings", "method": {"name": "r²SCAN+rVV10", "program": "dft", "known_error": "In our tests on 74 crystals, 83 quadrupole couplings of various elements lay typically 10% from the measured ones, and within 25% four times in five, though small ones can be far off."}, "notes": ["The gradients are for atoms at rest. Vzz is the tensor's principal value of largest size. A coupling is the size of eQVzz/h, for the isotope's tabulated quadrupole moment Q (Stone, IAEA, INDC(NDS)-0833, 2021). A site's number counts its element's sites in the structure's order.", "The remaining notes are on the crystal's structure and ground state.", "The gap of a halide in r²SCAN+rVV10 is typically 25 to 35% too narrow, by our tests."], "values": {"sites": {"Cs": {"Vzz_1e21_V_per_m2": -3.67, "asymmetry": 0.0, "isotope": "133Cs", "quadrupole_coupling_size_MHz": 0.304, "highest_NQR_line_MHz": 0.065}, "K": {"Vzz_1e21_V_per_m2": -1.41, "asymmetry": 0.02, "isotope": "39K", "quadrupole_coupling_size_MHz": 2.05, "highest_NQR_line_MHz": 1.02}, "Cd": {"Vzz_1e21_V_per_m2": -4.44, "asymmetry": 0.0}, "Br1": {"Vzz_1e21_V_per_m2": -1.61, "asymmetry": 0.0, "Vzz_axis": "along c", "isotope": "79Br", "quadrupole_coupling_size_MHz": 12.0, "highest_NQR_line_MHz": 6.02}, "Br2": {"Vzz_1e21_V_per_m2": 21.2, "asymmetry": 0.12, "Vzz_axis": "towards a neighbouring Cd", "isotope": "79Br", "quadrupole_coupling_size_MHz": 159, "highest_NQR_line_MHz": 79.4}}}, "structure": {"cell": {"a": 8.937, "c": 15.373}, "sites": [["Cs", "4a", 0, 0, 0.25], ["K", "8h", 0.1554, 0.6554, 0], ["Cd", "4b", 0, 0.5, 0.25], ["Br", "4c", 0, 0, 0], ["Br", "16l", 0.1552, 0.6552, 0.3596]], "relaxed_in": "r²SCAN+rVV10", "starting_structure": "a calculated one from the Alexandria database"}, "ground_state": {"method": "r²SCAN+rVV10", "program": "dft", "energy_above_hull_meV_per_atom": 24, "magnetic_order": "none"}, "notes_on_the_results": {"notes": ["By Löwdin's projections, Br1's p orbital along the axis of Vzz holds 1.88 electrons, and the two across it 1.92 each on average; Br2's p orbital along the axis of Vzz holds 1.79 electrons, and the two across it 1.91 each on average. These counts move charge from anions to cations, so they compare only between sites with like neighbours, and to about 0.03 electron. In our tests an imbalance of under 0.2 electron followed the gradient poorly."]}, "run_times": {"this_property": ["r²SCAN+rVV10 single point with electric field gradients (18 atoms, 75 k-points): 43 s on 4 vCPUs (Intel Xeon).", "r²SCAN+rVV10 single point (18 atoms, 75 k-points): 31 s on 4 vCPUs (AMD EPYC).", "Together these used 4.9 vCPU-minutes."]}}